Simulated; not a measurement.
{"formula": "Sc3NiIr2Sn3", "space_group": "P-62m", "property": "Mössbauer parameters", "of": {"nucleus": "193Ir"}, "method": {"name": "r²SCAN", "program": "dft", "known_error": "These runs use's own PAW data, which differ from the ground state's."}, "notes": ["Spin–orbit coupling is left out, which can move the gradients at and beside Ir and Sn. In our tests it moved some heavy elements' by next to nothing, and Bi's in Bi₂Se₃ by over half."], "structure": {"cell": {"a": 7.507, "c": 3.34}, "sites": [["Sc", "3f", 0.3962, 0, 0], ["Ni", "1a", 0, 0, 0], ["Ir", "2d", "1/3", "2/3", 0.5], ["Sn", "3g", 0.733, 0, 0.5]], "relaxed_in": "r²SCAN", "starting_structure": "a calculated one from the Open Quantum Materials Database"}, "values": {"sites": {"Ir": {"isomer_shift_mm_per_s": 0.44, "quadrupole_splitting_mm_per_s": 5.31, "Vzz_1e21_V_per_m2": 34.5, "asymmetry": 0, "Vzz_axis": "along c"}}}, "ground_state": {"method": "r²SCAN", "program": "dft", "energy_above_hull_meV_per_atom": 0, "magnetic_order": "none"}, "notes_on_the_results": {"notes": ["The parameters are for atoms at rest. Velocities are for the γ ray of 73 keV. The splitting has the sign of eQVzz, for the ground level's tabulated quadrupole moment Q of +751 mb (Stone, IAEA, INDC(NDS)-0833, 2021).", "By Löwdin's projections in the DFT code, Ir's d orbitals hold 8.17 electrons, and dxy + dx²−y² − (dxz + dyz)/2 − dz² is +0.11, with z along the axis of Vzz. These counts move charge from anions to cations, so they compare only between sites with like neighbours, and to about 0.03 electron. A positive imbalance makes Vzz more positive, but uneven p orbitals, which aren't counted, often outweigh it.", "The isomer shift is against Ir metal, from the density at the nucleus by a straight line that is fitted to the measured shifts of 7 sites. So few sites make the known error itself unsure, and five of them are complex ions, which we calculated in salts of our own choice."]}, "run_times": {"this_property": ["r²SCAN single point with electric field gradients (9 atoms, 2,904 k-points): 2.5 min on 4 vCPUs (Intel Xeon).", "r²SCAN single point with electric field gradients on a coarser k-mesh as a check (9 atoms, 1,539 k-points): 51 s on 4 vCPUs (Intel Xeon).", "r²SCAN single point (9 atoms, 735 k-points): 36 s on 4 vCPUs (AMD EPYC).", "Together these used 16 vCPU-minutes."]}}